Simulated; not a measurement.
{"formula": "BaYNiTe3", "space_group": "C2/m", "property": "band gap", "method": {"name": "HSE06, without phonons or spin–orbit coupling", "program": "dft", "known_error": "In our tests on 44 magnetic insulators of 3d metals, HSE06 missed the measured gap, mostly an edge of absorption, by 0.7 eV on average, and was usually too wide."}, "notes": ["Whether the gap is direct is judged in the zone of the magnetic cell, which is twice as large as the crystal's primitive cell and folds its bands.", "Spin–orbit coupling, which is left out, may narrow this gap.", "In our tests on 257 tellurides, it took 0.2 eV off the gap in the median, and up to 0.6.", "HSE06 can open a false gap in a magnetic chalcogenide, pnictide or intermetallic compound of V, Cr, Fe, Co or Ni that is really a metal, or make a real gap far too wide: in one of our tests three times the measured one.", "HSE06 with spin–orbit coupling isn't set up here for magnets.", "The remaining notes are on the crystal's structure and ground state.", "r²SCAN+rVV10 can give a metal moments that are too large, or that the real one lacks, and can choose the wrong order."], "structure": {"cell": {"a": 14.753, "b": 4.386, "c": 11.304, "beta": 91.44}, "sites": [["Ba", "4i", 0.2526, 0, 0.2543], ["Y", "2a", 0, 0, 0], ["Y", "2c", 0, 0, 0.5], ["Ni", "4i", 0.4699, 0, 0.7597], ["Te", "4i", 0.0676, 0, 0.7514], ["Te", "4i", 0.3616, 0, 0.9367], ["Te", "4i", 0.3648, 0, 0.5661]], "relaxed_in": "r²SCAN+rVV10", "starting_structure": "a calculated one from the Alexandria database"}, "values": {"band_gap_eV": 0.67, "gap_type": "indirect", "least_direct_gap_eV": 1.0, "band_gap_with_spin_orbit_eV": null, "sizes_of_the_largest_moments_within_atomic_spheres_μB": {"Ni": 0.95}}, "ground_state": {"method": "r²SCAN+rVV10", "program": "dft", "energy_above_hull_meV_per_atom": 79, "band_gap_eV": 0.0, "band_gap_with_spin_orbit_eV": 0.0, "magnetic_order": "antiferromagnetic"}, "notes_on_the_results": {"notes": ["The structure was relaxed as a metal's, since r²SCAN+rVV10 leaves it no gap.", "The remaining notes are on the crystal's structure and ground state.", "The crystal's relaxation began in space group Cmcm with 12 atoms in the primitive cell, and didn't keep that symmetry."]}, "run_times": {"this_property": ["HSE06 single point with band energies, 3 runs (24 atoms, 20 k-points, bands at 5 k-points, spin-polarised): 4.7 to 5.9 min each on 32 vCPUs (Intel Xeon), summing to 16 min.", "PBEsol+U single point, 2 runs (24 atoms, 12 k-points, spin-polarised): 52 to 62 s each on 4 vCPUs (Intel Xeon).", "PBEsol+U search for the lowest filling of the orbitals (24 atoms, 12 k-points, spin-polarised, light settings): 3.9 min on 16 vCPUs (Intel Xeon).", "Together these used 9.8 vCPU-hours."]}}